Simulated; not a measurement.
{"formula": "BAs", "space_group": "F-43m", "property": "relaxed structure and ground state", "method": {"name": "BEEF-vdW", "program": "VASP 6.6.1", "in_general": "The crystal is relaxed with density functional theory in VASP, a plane-wave PAW code, using BEEF-vdW, a nonlocal van der Waals functional that was trained on molecules, solids and surfaces, with spin. DFT starts from a learned potential's guess (PET-MAD or PET-OMat) where that lies near the starting structure, and from the starting structure too where the guess goes far. A few collinear magnetic orders are tried wherever a moment survives, and the relaxation keeps the starting symmetry unless such an order lowers it. All this is at 0 K, for perfectly ordered crystals, without zero-point energy, spin–orbit coupling or a Hubbard U. VASP gives the energies, forces and stresses, and our own optimiser moves the atoms and the cell, with the stress corrected for the finite cutoff."}, "structure": {"cell": {"a": 4.824}, "sites": [["B", "4a", 0, 0, 0], ["As", "4c", 0.25, 0.25, 0.25]], "relaxed_in": "BEEF-vdW", "starting_structure": "a measured one from the Crystallography Open Database", "before_relaxation": {"space_group": "F-43m", "cell": {"a": 4.777}, "sites": [["B", "4a", 0, 0, 0], ["As", "4c", 0.25, 0.25, 0.25]]}}, "values": {"volume_Å3_per_atom": 14.04, "density_g_per_cm3": 5.07, "formation_energy_eV_per_atom": -0.004, "band_gap_eV": 1.37, "least_direct_gap_eV": 3.3, "magnetic_order": "none"}, "measured": ["Measured at an unlisted temperature: a = 4.777 Å (Wyckoff, Crystal Structures, volume 1, 1963; COD 9008833). The relaxed volume is 3.0% larger."], "notes_on_the_results": {"notes": ["Relaxed BAs: space group F-43m, 2 atoms in the primitive cell, 14.04 Å³ per atom, 5.07 g/cm³", "Neighbours: B has 4 As at 2.09 Å. As has 4 B at 2.09 Å.", "Formation energy: −0.004 eV per atom, from α-rhombohedral B (space group R-3m) and grey As (space group R-3m).", "Magnetism: no moments survive from a start with parallel spins.", "Band gap (BEEF-vdW): 1.37 eV, indirect, from Γ to a point near k = (0.78, 0, 0). The least direct gap is 3.30 eV, at Γ. Here k is in the reciprocal axes of the conventional cell."]}, "run_times": {"this_calculation": ["VASP, BEEF-vdW single point, 2 runs (2 atoms): 10 s (9×9×9 k-mesh) and 13 s (6×6×6 k-mesh, spin-polarised, light settings) on 16 vCPUs (AMD EPYC).", "The learned potential PET-OMat, finite-difference Hessian to precondition DFT's relaxation (2 atoms): 11 s on 4 vCPUs (AMD EPYC).", "VASP, BEEF-vdW relaxation (2 atoms, 6×6×6 k-mesh, 2 steps): 15 s on 16 vCPUs (AMD EPYC).", "VASP, BEEF-vdW single point with band energies (2 atoms, 7×7×7 k-mesh, bands at 81 k-points): 17 s on 16 vCPUs (AMD EPYC).", "Together these used 15 vCPU-minutes."]}}